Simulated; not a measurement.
{"subject": "Segregation of F to the coincidence interface of Rh(111) with TiN(001)", "series": ["Guests at the coincidence interface of Rh(111) with TiN(001), in which the guest changes", "F at the interfaces of Rh (fcc), in which the other material or the faces that meet changes"], "method": "Plane-wave PAW r²SCAN, at a cutoff of 570 eV, with no spin–orbit coupling, zero-point energy or entropy. The periodic cell has 184 sites and one guest for every 1.00 nm² of the interface, 9.7 Å from its images. Its size is fixed, and its second interface, whose atoms are held, is 13.3 Å away across the Rh. The learned potential PET-MAD proposed forms at the interface from 112 starts. r²SCAN relaxed 9 of those forms, mostly the likeliest to be lowest. The perfect crystal, in a cell of 108 sites, was searched likewise. The starts had the guest both on sites and in holes, and an atom that it replaces goes to the perfect crystal. A guest beside a vacancy wasn't tried, and a large one may lie lower there. Nor was it tried on the sites of the TiN or inside that, where it may lie lower. Relaxations ran to 0.015 eV/Å, looser than the program's default, on 4 k-points with a Gaussian smearing of 0.25 eV. Each energy is a single point on 25 k-points, at a smearing of 0.15 eV, with a search for lower electronic states, extrapolated to no smearing. In those the program solves a few k-points and interpolates to the rest, which isn't its default, and the search's trials take a coarser mesh. The other cells' meshes are about as dense. The other methods are such single points on r²SCAN's lowest structures, scaled to their own volume of Rh: PBEsol (510 eV, lengths × 0.9943) and RPBE (510 eV, lengths × 1.0142). Neighbours are an element's atoms up to 1.25 times as far as its nearest. A segregation energy is a form's energy less that of the guest's lowest form in the perfect crystal, so a negative one means that the interface binds it. Whether the guest would dissolve or precipitate isn't tested.", "known_errors": "In our tests on 6 cases at interfaces, twice the area moved the lowest segregation energy by 0.04 eV on average (8% of the mean size, and at most 0.11 eV), and the change in the work of separation by 0.07 eV on average (8% of the mean size, and at most 0.18 eV). Harder searches on other potentials found a form over 0.05 eV lower, in the bulk or at the interface, in none of 20 random cases, and on the faces in 4 of 20. None of those tests had a compound wire or SiO2. ", "lab_check": "Too few measurements could be compared to pass or fail our segregation energies at interfaces. Against the only one, a loosely measured enthalpy at Al's interface with Al₂O₃, r²SCAN bound the guest too weakly, by 57% of the measured size.", "clean_interface": {"method": "r²SCAN", "surface_cells_of_wire_and_partner": [16, 11], "angle_between_their_shortest_lattice_vectors_deg": 4.3, "wire_strain_percent": 0, "partner_principal_strains_percent": [2.4, -0.8], "wire_thickness_A": 13.3, "partner_thickness_A": 8.7, "wire_atoms_in_a_full_layer": 16, "wire_atoms_added_at_the_interface": 0, "wires_outer_layers": [{"atoms": 16, "spacing_from_the_partners_first_layer_A": 2.33}], "pairs_across_the_interface": {"Rh-N": {"shortest_A": 2.12, "within_2.56_A": {"pairs_per_nm2": 5.0, "mean_A": 2.19}}, "Rh-Ti": {"shortest_A": 2.45, "within_3.62_A": {"pairs_per_nm2": 45.0, "mean_A": 2.95}}}, "work_of_separation_J_m2": 2.17, "work_of_parting_one_layer_within_the_wire_J_m2": 3.82, "found_by": "learned potentials' searches over translations and the number of the wire's atoms, with the lowest forms relaxed in r²SCAN. The orientation and termination were chosen, and the interface was kept sharp."}, "in_the_perfect_crystal": [{"form": "in place of Rh", "r²SCAN": {"site_without_the_guest": {"neighbours": "12 Rh at a mean 2.69 Å", "Voronoi_volume_A3": 13.7}, "guest_off_that_site_A": 0.56, "guest_to_neighbours_A": {"Rh": [2.29, 2.31, 2.31, 2.75, 2.75, 2.76, 2.76, 2.77, 2.77]}, "guest_Voronoi_volume_A3": 13.7, "largest_move_of_the_host_A": 0.06, "guest_Bader_charge_e": -0.68}}, {"form": "interstitial", "r²SCAN": {"nearest_site_of_the_clean_cell_A": 1.64, "guest_to_neighbours_A": {"Rh": [1.99, 1.99, 1.99, 1.99]}, "guest_Voronoi_volume_A3": 11.0, "largest_move_of_the_host_A": 0.34, "guest_Bader_charge_e": -0.65, "above_the_lowest_eV": 1.42}}], "at_the_interface": [{"form": "in place of Rh, 0.7 Å from the plane", "such_places_per_nm2": 1.0, "r²SCAN": {"site_without_the_guest": {"neighbours": "1 Ti at a mean 2.45 Å, 9 Rh at a mean 2.67 Å and 4 N at a mean 3.36 Å", "Voronoi_volume_A3": 14.0}, "guest_off_that_site_A": 0.71, "guest_to_neighbours_A": {"Ti": [1.93], "Rh": [2.47, 2.59, 2.64, 2.9, 2.91, 3.02, 3.08]}, "guest_Voronoi_volume_A3": 14.2, "largest_move_of_the_host_A": 0.18, "guest_Bader_charge_e": -0.76, "segregation_energy_eV": -2.52}}, {"form": "in place of Rh, 0.7 Å from the plane", "such_places_per_nm2": 1.0, "r²SCAN": {"site_without_the_guest": {"neighbours": "1 Ti at a mean 2.46 Å, 9 Rh at a mean 2.68 Å and 4 N at a mean 3.35 Å", "Voronoi_volume_A3": 14.0}, "guest_off_that_site_A": 0.63, "guest_to_neighbours_A": {"Ti": [1.92]}, "guest_Voronoi_volume_A3": 14.2, "largest_move_of_the_host_A": 0.22, "guest_Bader_charge_e": -0.76, "segregation_energy_eV": -2.47}}, {"form": "in place of Rh, 0.7 Å from the plane", "such_places_per_nm2": 1.0, "r²SCAN": {"site_without_the_guest": {"neighbours": "1 Ti at a mean 2.48 Å, 9 Rh at a mean 2.66 Å and 3 N at a mean 3.27 Å", "Voronoi_volume_A3": 13.8}, "guest_off_that_site_A": 0.93, "guest_to_neighbours_A": {"Ti": [1.93], "Rh": [2.27, 2.46, 2.66]}, "guest_Voronoi_volume_A3": 14.1, "largest_move_of_the_host_A": 0.27, "guest_Bader_charge_e": -0.75, "segregation_energy_eV": -2.43}}, {"form": "in place of Rh, 0.7 Å from the plane", "such_places_per_nm2": 1.0, "r²SCAN": {"site_without_the_guest": {"neighbours": "1 Ti at a mean 2.48 Å, 9 Rh at a mean 2.68 Å and 3 N at a mean 3.22 Å", "Voronoi_volume_A3": 14.0}, "guest_off_that_site_A": 0.75, "guest_to_neighbours_A": {"Ti": [1.93], "Rh": [2.39, 2.56, 2.66, 2.88]}, "guest_Voronoi_volume_A3": 14.2, "largest_move_of_the_host_A": 0.26, "guest_Bader_charge_e": -0.75, "segregation_energy_eV": -2.24}}, {"form": "in place of Rh, 0.7 Å from the plane", "such_places_per_nm2": 1.0, "r²SCAN": {"site_without_the_guest": {"neighbours": "2 Ti at a mean 2.81 Å, 9 Rh at a mean 2.69 Å and 2 N at a mean 3.00 Å", "Voronoi_volume_A3": 14.0}, "guest_off_that_site_A": 0.62, "guest_to_neighbours_A": {"Ti": [1.92], "N": [2.58, 2.79, 2.99], "Rh": [2.65, 2.66, 2.68, 2.81, 2.89, 2.93, 2.99, 3.06, 3.24]}, "guest_Voronoi_volume_A3": 14.1, "largest_move_of_the_host_A": 0.22, "guest_Bader_charge_e": -0.75, "segregation_energy_eV": -2.23}}, {"form": "in place of Rh, 0.7 Å from the plane", "such_places_per_nm2": 1.0, "r²SCAN": {"site_without_the_guest": {"neighbours": "2 Ti at a mean 2.76 Å, 9 Rh at a mean 2.68 Å and 4 N at a mean 3.40 Å", "Voronoi_volume_A3": 13.9}, "guest_off_that_site_A": 0.61, "guest_to_neighbours_A": {"Ti": [1.92], "N": [2.61, 2.65, 3.19, 3.24]}, "guest_Voronoi_volume_A3": 13.9, "largest_move_of_the_host_A": 0.19, "guest_Bader_charge_e": -0.75, "segregation_energy_eV": -2.12}}, {"form": "in place of Rh, 2.7 Å from the plane (the roomiest site)", "such_places_per_nm2": 1.0, "r²SCAN": {"site_without_the_guest": {"neighbours": "12 Rh at a mean 2.73 Å", "Voronoi_volume_A3": 14.4}, "guest_off_that_site_A": 1.01, "guest_to_neighbours_A": {"Rh": [2.05, 2.18, 2.19]}, "guest_Voronoi_volume_A3": 14.6, "largest_move_of_the_host_A": 0.27, "guest_Bader_charge_e": -0.67, "segregation_energy_eV": -0.63}}, {"form": "in place of Rh, 3.6 Å from the plane (the tightest site)", "such_places_per_nm2": 1.0, "r²SCAN": {"site_without_the_guest": {"neighbours": "12 Rh at a mean 2.68 Å", "Voronoi_volume_A3": 13.6}, "guest_off_that_site_A": 0.69, "guest_to_neighbours_A": {"Rh": [2.23, 2.31, 2.32, 2.66, 2.69, 2.77, 2.79]}, "guest_Voronoi_volume_A3": 13.5, "largest_move_of_the_host_A": 0.16, "guest_Bader_charge_e": -0.69, "segregation_energy_eV": -0.57}}], "lowest_form": {"segregation_energy_eV": {"r²SCAN": -2.52, "PBEsol": -2.58, "RPBE": -2.42}, "agreement": "The methods agree on the sign. In r²SCAN, PBEsol and RPBE the interface binds the guest. They span 0.16 eV, or 6% of the largest."}, "cohesion": {"method": "The cell is parted between its two materials by 13 Å of vacuum, with a dipole correction, and relaxed. The change in the work of separation is the guest's energy on the faces less that in its lowest form at the interface (Rice and Wang's measure), so a positive one strengthens it and a negative one embrittles it. This is ideal brittle parting, with no plasticity, and it matters only as far as the guest gathers there. r²SCAN relaxed 3 of the potential's forms on the faces. The two materials stay joined at the cell's second interface.", "lab_check": "This sort missed its lab check, of the sign of a guest's effect on adhesion. With the guest in the lowest form that counted on either face, r²SCAN (in some cases r²SCAN+rVV10) had the right sign in 12 of 13 cases where it lowers a measured adhesion, and in 6 of 11 where it raises one (3 of 11 before we found values on oxides' faces unsound, and stopped counting them). With the guest kept on the wire's face those were 9 of 13 and 9 of 11. Most of the measurements are loose, and a bare face can be far more reactive than a real one.", "doubts": ["Some of these results are doubtful; see the notes after them."], "with_the_guest_on_the_face_of_the_wire": {"form": "added, 1.6 Å beyond the outermost plane of the face of Rh", "r²SCAN": {"guest_to_neighbours_A": {"Rh": [2.23, 2.23, 2.23]}, "largest_move_of_the_host_A": 0.06, "guest_Bader_charge_e": -0.65, "change_in_work_function_eV": 0.18, "segregation_energy_eV": -3.71}, "change_in_work_of_separation_eV_per_guest": {"r²SCAN": -1.18, "PBEsol": -1.36, "RPBE": -1.17}, "at_this_coverage": {"r²SCAN": {"J_m2": -0.19, "percent_of_the_clean_work": -8.7}}, "agreement": "The methods agree on the sign. In r²SCAN, PBEsol and RPBE it lowers the work of this parting, which isn't the easiest. They span 0.19 eV, or 14% of the largest."}, "with_the_guest_on_the_face_of_the_other_material": {"form": "added, 1.9 Å beyond the outermost plane of the face of TiN", "r²SCAN": {"guest_to_neighbours_A": {"Ti": [1.82]}, "largest_move_of_the_host_A": 0.31, "guest_Bader_charge_e": -0.7, "change_in_work_function_eV": 0.65, "segregation_energy_eV": -5.44}, "change_in_work_of_separation_eV_per_guest": {"r²SCAN": -2.92, "PBEsol": -2.92, "RPBE": -2.92}, "at_this_coverage": {"r²SCAN": {"J_m2": -0.47, "percent_of_the_clean_work": -21.5}}, "agreement": "The methods agree on the sign. In r²SCAN, PBEsol and RPBE it lowers the work of separation of the interface. They span 0.00 eV, or 0% of the largest."}, "notes_on_the_results": {"doubts": ["In r²SCAN, on the faces, the cell without the guest is magnetic, which may be an artefact."]}}, "structure": {"about": "The lowest form at the interface, relaxed in r²SCAN, in Å, from the guest outwards. The interface is normal to z.", "cell": [[-2.687, 9.309, 0.0], [-10.749, 0.0, 0.0], [0.408, 1.382, 21.998]], "atoms": "F 0.00 0.00 0.00; Ti -0.24 -0.15 1.91; Rh 1.14 -2.10 -0.65; Rh 2.53 0.27 -0.49; Rh -1.49 -2.15 -0.36; N 1.79 -0.57 1.95; N 0.09 1.94 1.95; Rh -2.88 0.27 -0.26; Rh 1.14 2.63 -0.53; N -0.67 -2.26 1.86; N -2.36 0.27 1.86; Rh -0.20 -1.24 -2.75; Rh -1.51 2.63 -0.58; Rh 1.14 1.06 -2.73; Ti 2.19 1.59 1.79; Rh -1.52 1.05 -2.68; Ti 1.46 -2.77 1.73; Ti -2.00 2.37 1.80; Ti -2.75 -1.81 1.85; Rh 2.49 -1.25 -2.75; N -0.29 -0.17 3.96; Rh -2.84 -1.25 -2.53; Rh 3.78 -2.07 -0.47; Ti 3.84 -0.92 1.79; Rh -0.19 3.39 -2.78; Ti 0.46 4.04 1.71; Ti 1.80 -0.61 4.00; Rh -0.14 -4.41 -0.53; Ti 0.08 1.97 4.00; Rh 3.75 2.60 -0.52; Ti -0.66 -2.29 3.98; Ti -2.39 0.26 4.00; Rh 1.15 -3.57 -2.80; Rh -1.53 -3.59 -2.63; Rh -4.32 -2.02 -0.26; N 2.15 1.53 4.01; Rh 3.83 1.08 -2.69; N 4.23 1.13 2.03; Ti -1.04 -4.38 1.81; N 2.52 3.66 2.04; Ti -4.49 0.69 1.82; Rh -4.25 2.61 -0.20; Rh 2.49 3.39 -2.72; N 1.41 -2.71 3.97; Rh -4.17 1.08 -2.56; N -2.01 2.37 3.97; Rh 2.46 -4.36 -0.59; Rh 1.15 -0.47 -4.91; N 3.50 -3.13 1.99; Rh 5.11 0.28 -0.48; Rh -1.54 -0.47 -4.89; N -1.63 4.48 2.00; N -2.74 -1.86 3.96; Rh -2.87 3.38 -2.71; Rh -0.20 1.85 -4.91; Rh -2.95 -4.36 -0.21; N -4.08 2.80 1.91; N -4.80 -1.46 1.89; N -3.10 -4.00 1.91; N 3.86 -1.02 3.99; Rh -0.20 -2.80 -4.93; N 0.44 4.06 4.01; Rh 2.52 1.86 -4.88; Rh 3.85 -3.59 -2.75; Rh -2.87 1.85 -4.87; Ti 4.22 1.11 4.05; Rh 5.19 -1.25 -2.65; Ti 2.51 3.66 4.02; N -4.45 0.67 3.98; N -1.03 -4.40 3.97; Ti -0.30 -0.19 6.04; Rh -4.21 -3.56 -2.57; Ti 3.48 -3.13 4.00; Rh 2.52 -2.80 -4.92; Ti -1.64 4.49 3.99; Rh 3.87 -0.46 -4.87; Rh -2.86 -2.79 -4.80; Ti -4.09 2.79 4.02; Rh -4.19 -0.46 -4.80; N 1.78 -0.61 6.14; N 0.06 1.93 6.13; Ti -3.11 -3.99 4.01; Rh 1.17 4.18 -4.90; N -0.67 -2.29 6.12; N -2.39 0.26 6.12; Rh -1.54 4.18 -4.93; Ti 2.14 1.51 6.14; Rh 5.09 -4.41 -0.50; Ti 5.53 -3.54 1.81; Ti -2.02 2.38 6.09; Ti 1.41 -2.74 6.11; N 4.59 3.22 4.00; Ti -2.75 -1.86 6.09; Rh -5.53 3.42 -2.57; Rh -0.18 0.32 -7.11; Ti -6.17 3.20 1.82; Ti 5.92 -1.46 4.02; Ti 3.85 -1.03 6.14; Ti 0.44 4.04 6.15; Rh 3.87 4.20 -4.81; Rh 1.16 -2.00 -7.10; Rh 2.51 0.32 -7.05; Rh -1.51 -2.01 -7.12; Rh -5.53 1.87 -4.80; N 4.22 1.09 6.19; N 2.51 3.62 6.19; Ti -4.46 0.66 6.12; Rh 1.15 2.65 -7.07; Rh 5.22 -2.78 -4.83; Rh -4.21 4.18 -4.84; Rh -2.85 0.32 -7.12; N 5.56 -3.55 3.98; N 3.48 -3.15 6.16; N -1.65 4.47 6.14; Rh -1.51 2.65 -7.16; N -4.09 2.79 6.14; N -3.11 -3.98 6.14; N -0.32 -0.19 8.09; Rh 3.87 -2.00 -7.04; Ti 4.58 3.20 6.15; Rh -0.17 -4.33 -7.13; Rh -4.17 -2.00 -7.01; Rh 3.89 2.65 -6.99; Ti 0.04 1.85 8.24; Ti 1.71 -0.65 8.25; Ti -0.69 -2.24 8.25; Ti -2.35 0.26 8.25; Rh -4.17 2.65 -7.09; N 2.11 1.47 8.25; N 5.92 -1.44 6.16; Rh 2.50 -4.33 -7.09; Ti -3.73 4.93 6.10; Rh -2.83 -4.33 -7.04; N -2.03 2.39 8.20; N 1.40 -2.78 8.21; N -2.75 -1.85 8.22; Rh -5.51 0.33 -7.00; Ti 5.56 -3.56 6.14; N 0.42 3.99 8.23; N 3.81 -1.06 8.27; Rh -0.15 -1.20 -9.30; Ti 4.19 1.09 8.33; N -4.44 0.68 8.25; Rh 1.17 1.13 -9.27; Ti 2.47 3.67 8.34; Ti 3.45 -3.12 8.28; Ti -1.67 4.46 8.23; Rh -1.49 1.12 -9.32; Ti -4.06 2.75 8.25; Rh 2.53 -1.21 -9.24; Ti -3.09 -4.02 8.30; Rh 5.23 -4.33 -7.01; Rh -2.86 -1.23 -9.34; Rh -0.16 3.48 -9.33; N 4.60 3.22 8.24; Rh 3.90 1.12 -9.13; Rh 1.20 -3.52 -9.31; Rh 2.55 3.44 -9.13; Rh -1.51 -3.57 -9.35; N -3.73 4.94 8.20; Rh -4.20 1.11 -9.33; Ti 5.96 -1.47 8.33; Rh -2.84 3.43 -9.39; N 5.55 -3.58 8.18; Rh 1.66 1.03 10.34; Rh 3.89 -3.54 -9.19; Rh 5.25 -1.20 -9.14; Rh 0.33 -1.31 10.53; Rh -1.02 0.97 10.53; Rh -4.16 -3.52 -9.16; Rh -2.38 -1.40 10.34; Rh 0.31 3.40 10.32; Rh 3.07 -1.30 10.40; Rh -1.05 -3.78 10.32; Rh 1.66 -3.56 10.34; Rh -3.80 0.94 10.37; Rh -2.38 3.20 10.37; Rh -5.52 3.44 -9.23; Rh 3.00 3.31 10.71; Rh 4.34 0.98 10.73; Rh -3.76 -3.67 10.67; Rh 4.39 -3.67 10.59; Rh -5.18 3.30 10.48; Rh 5.68 -1.35 10.71"}, "run_times": ["relaxations with the learned potential PET-MAD, which propose the guest's sites, 4 runs (108 to 184 atoms): 100 to 1,117 s each on 16 vCPUs (AMD EPYC).", "r²SCAN relaxation, 3 runs (108 to 109 atoms): 225 to 236 s each on 8 vCPUs (AMD EPYC, Intel Xeon).", "r²SCAN single point, with a search for lower electronic states, in the DFT code, 5 runs (108 to 185 atoms): 41 to 187 s each on one H100.", "r²SCAN single point, with a search for lower electronic states, in the DFT code (108 atoms): 43 s on one H200.", "PBEsol stresses of the perfect crystal, for its lattice, in the DFT code (1 atoms): 6 s on 16 vCPUs (AMD EPYC).", "PBEsol single point, with a search for lower electronic states, in the DFT code, 2 runs (108 atoms): 21 to 34 s each on one H200.", "RPBE stresses of the perfect crystal, for its lattice, in the DFT code (1 atoms): 5 s on 16 vCPUs (AMD EPYC).", "RPBE single point, with a search for lower electronic states, in the DFT code, 5 runs (108 to 185 atoms): 32 to 93 s each on one H100.", "RPBE single point, with a search for lower electronic states, in the DFT code (108 atoms): 23 s on one H200.", "r²SCAN relaxation, 16 runs (184 to 185 atoms): 310 to 1,734 s each on 16 vCPUs (AMD EPYC, AMD EPYC 9755, Intel Xeon, Intel Xeon 6975P-C).", "r²SCAN single point, with a search for lower electronic states, in the DFT code, 9 runs (184 atoms): 1,575 to 5,550 s each on 16 vCPUs (AMD EPYC, AMD EPYC 9755, Intel Xeon).", "PBEsol single point, with a search for lower electronic states, in the DFT code, 2 runs (184 atoms): 1,033 to 1,295 s each on 16 vCPUs (Intel Xeon, Intel Xeon 6975P-C).", "RPBE single point, with a search for lower electronic states, in the DFT code, 2 runs (184 atoms): 1,097 to 1,495 s each on 16 vCPUs (Intel Xeon).", "r²SCAN single point, with a search for lower electronic states, in the DFT code (184 atoms): 16,164 s on 32 vCPUs (Intel Xeon).", "PBEsol single point, with a search for lower electronic states, in the DFT code, 4 runs (184 to 185 atoms): 45 to 71 s each on one H100."]}